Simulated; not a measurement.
{"formula": "Sc4TaRh5", "space_group": "P4/mmm", "property": "orbital make-up of the electronic states", "method": {"name": "r²SCAN, with Löwdin's projections of the states", "program": "our DFT code", "known_error": "In our tests on 61 crystals, our DFT code and VASP agreed within 0.05 eV on a centre and 1 point on a share nine times in ten, but another choice of orbitals often changes a share by 10 to 60% of itself, and typically moves a centre by 0.1 eV, or by 0.3 for an early metal's d and 0.7 for a metal's p."}, "notes": ["Our DFT code projects the states on free atoms' orbitals, made orthogonal by Löwdin's method, and our own script averages over energy, so counts and shares are approximate.", "A shell's centre is the mean energy of the middle 80% of its filled states, over all its element's atoms, and its marks are the means around their 10% and 90% points. Its count includes its share of the bonds, so a formally empty shell has one too.", "Energies are from the Fermi level, and states are counted down to −12 eV, or −17 for Sc 3d and Ta 5d. A shell may have gaps between its marks, so its centre is a mean and needn't be a level. Weight in a distant band can pull a mark far out, and the centre too.", "Densities of states are of both spins, and are converged to about 5%, except beside narrow peaks and in dips. Those at the Fermi level are averaged over about 0.1 eV, so beside a steep edge they take in its tail.", "The rest of the states lies in shells that aren't named, such as most elements' outer s, or in no orbital, as between the atoms. Most metals' empty p shells aren't projected on, so their neighbours' counts and shares take in part of that weight.", "The d shell of Sc is wide enough to take in part of the neighbours' states, so its weight in the filled states and at the Fermi level can be too high.", "These states are calculated without spin–orbit coupling, which would split Ta 5d."], "structure": {"cell": {"a": 3.169, "c": 16.405}, "sites": [["Sc", "2g", 0, 0, 0.2014], ["Sc", "2g", 0, 0, 0.4004], ["Ta", "1a", 0, 0, 0], ["Rh", "1d", 0.5, 0.5, 0.5], ["Rh", "2h", 0.5, 0.5, 0.0942], ["Rh", "2h", 0.5, 0.5, 0.2991]], "relaxed_in": "r²SCAN", "starting_structure": "a calculated one from the Alexandria database"}, "values": {"filled_shells": {"Sc 3d": {"electrons_per_atom": 1.8, "centre_eV": -2.75, "lower_mark_eV": -4.3, "upper_mark_eV": -0.7}, "Ta 5d": {"electrons_per_atom": 3.8, "centre_eV": -3.49, "lower_mark_eV": -5.4, "upper_mark_eV": -0.4}, "Rh 4d": {"electrons_per_atom": 8.4, "centre_eV": -3.13, "lower_mark_eV": -4.5, "upper_mark_eV": -1.8}}, "states_at_the_fermi_level_per_eV_per_atom": 0.54, "mean_states_per_eV_per_atom_in_ranges_from_the_fermi_level": {"−1.5 to 0 eV": 0.41, "−0.3 to 0 eV": 0.57, "0 to 0.3 eV": 0.67, "0 to 1.5 eV": 0.95}, "shares_at_the_fermi_level_percent": {"Rh 4d": 41, "Ta 5d": 22, "Sc 3d": 20, "the rest": 17}, "states_at_the_fermi_level_per_eV_per_atom_of_its_element": {"Sc 3d": 0.28, "Ta 5d": 1.21, "Rh 4d": 0.44}}, "ground_state": {"method": "r²SCAN", "program": "our DFT code", "energy_above_hull_meV_per_atom": 49, "magnetic_order": "none"}, "notes_on_the_results": {"notes": ["Within 1.5 eV of the Fermi level the density of states, per eV and atom and averaged over about 0.1 eV, is highest (1.38) at the upper end of that range. Within 1.5 eV of the Fermi level it is lowest (0.28) at −0.75 eV."]}, "run_times": {"this_property": ["Our DFT code, r²SCAN single point with density of states (10 atoms, 363 k-points, 1,764-point k-mesh for the density of states): 20 s on 16 vCPUs (AMD EPYC)."]}}